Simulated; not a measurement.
{"formula": "BaAgAsS3", "space_group": "C2/m", "property": "spin–orbit splittings at the band edges", "method": {"name": "r²SCAN with spin–orbit coupling", "program": "dft", "known_error": "In our tests on 11 semiconductors with no atom heavier than tellurium, r²SCAN's split-off energies were typically 5% under the measured ones (in Carrier and Wei, arXiv:cond-mat/0403409), while its gaps are usually too narrow, and its spin splittings have had only one test against measurement (Sakano et al., arXiv:1205.3005)."}, "notes": ["The bands, and so the gap, were made self-consistent with spin–orbit coupling, with no atom moved.", "The crystal has an inversion, which with time reversal keeps every level twofold, so no band's spins are split.", "Coordinates of k are in the reciprocal axes of the conventional cell.", "The remaining notes are on the crystal's structure and ground state.", "r²SCAN+rVV10 puts Cu's and Ag's filled d levels too high, so such a compound's gap is typically 0.6 to 1.1 eV too narrow, and can close."], "values": {"r²SCAN_gap_without_the_coupling_eV": 1.4, "r²SCAN_gap_with_the_coupling_eV": 1.4, "valence_top_at": "near k = (0.01, 0.39, 0.01)", "conduction_bottom_at": "zone-boundary point k = (1, 0, 0)", "valence_spin_splitting_meV": 0, "valence_spin_splitting_coefficient_α_eV_Å": 0, "conduction_spin_splitting_meV": 0, "conduction_spin_splitting_coefficient_α_eV_Å": 0}, "structure": {"cell": {"a": 10.312, "b": 7.366, "c": 8.525, "beta": 112.69}, "sites": [["Ag", "4g", 0, 0.1975, 0], ["Ba", "4i", 0.2067, 0, 0.6695], ["As", "4i", 0.404, 0, 0.3109], ["S", "4i", 0.242, 0, 0.0547], ["S", "8j", 0.0412, 0.2549, 0.303]], "relaxed_in": "r²SCAN+rVV10", "starting_structure": "a calculated one from the Alexandria database"}, "ground_state": {"method": "r²SCAN+rVV10", "program": "dft", "energy_above_hull_meV_per_atom": 61, "magnetic_order": "none"}, "notes_on_the_results": {"notes": ["Without the coupling, neither edge is a threefold level that lies clear of the other bands, so no split-off energy is given."]}, "run_times": {"this_property": ["r²SCAN single point, 2 runs (12 atoms): 11 s (36 k-points) and 23 s (144 k-points) on 4 vCPUs (AMD EPYC).", "r²SCAN single point with band energies (12 atoms, 36 k-points, bands at 78 k-points): 19 s on 16 vCPUs (Intel Xeon).", "r²SCAN single point with band energies, 2 runs (12 atoms, 36 k-points): 13 s (bands at 9 k-points) and 20 s (bands at 37 k-points) on 4 vCPUs (AMD EPYC).", "r²SCAN+SOC single point with band energies (12 atoms, 36 k-points, with a search for the band edges over many further k-points): 18 s on 16 vCPUs (AMD EPYC).", "Together these used 14 vCPU-minutes."]}}